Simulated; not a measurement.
{"series": "A molecule breaks one of a surface atom's bonds (the proton's relay: none; the surface: Si(100)-(2×1), with one H on each dimer atom; the site: 1; the bond: to *Si (a back bond); the atom's end groups: Cl₂; the atom's bonds to the solid: 2; the earlier steps: 1 × HCl)", "what_changes": "the etchant", "about": "These values are gathered from the members' own records, and the series may have further members that aren't given here. A pair of members is compared in the methods that have both. The methods disagree on it if two put it in opposite orders, each by more than any stated margin, and it's otherwise too close to tell if one is within that margin. Signs are counted likewise. A percentage is null where the mean size is within the margin. Agreement between methods doesn't show that they're right.", "quantities": [{"quantity": "the adsorption energy, in eV", "methods_and_checks": ["Plane-wave PAW DFT on slabs in the DFT code, with no zero-point terms. A learned potential proposed the structures, r²SCAN+rVV10 converged them, and any other method is a single point on those. Where 17 saddles from the same search were set against experiments, mostly for small molecules on silicon and metals, r²SCAN+rVV10's energy from the gas was off by 0.38 eV on average (70% of their mean size), and too low in 16. Against seven measured activation energies of eliminations from silanes, halodisilanes and germanes in the gas, r²SCAN+rVV10 with zero-point terms was off by 0.18 eV on average (8%), and missed our mark on the changes between like reactions (0.28 eV off, or about 100% of their mean size). On those molecules ωB97M-V (7%) and CCSD(T) (5%) met our marks. The highest step of one atom's removal didn't predict the measured activation energies of eight whole etches of Si and SiO₂, and missed our mark. Three of those, all by halogens or their atoms, had a stage for which no path to a stable product was found, and the other five were off by 0.8 eV on average (about 80%). RPBE has no dispersion term, so can put a state that dispersion binds, as it does a large adsorbed molecule, far too high. The methods' agreement is therefore also counted without it."], "members": [{"member": "Cl₂", "note": "Its own record lists a doubt. A search for the etchant's first reaction there has a record of its own.", "r²SCAN+rVV10": -0.28, "HSE06-D3(BJ)": -0.31, "rev-vdW-DF2": -0.29, "RPBE": 0.14, "ωB97M-V": -0.24}, {"member": "HCl", "note": "Its own record lists a doubt.", "r²SCAN+rVV10": -0.16, "HSE06-D3(BJ)": -0.21, "rev-vdW-DF2": -0.18, "RPBE": 0.01, "ωB97M-V": -0.16}], "agreement": {"margin": 0.03, "all methods but RPBE": {"on_each_member's_sign": {"agree": 2, "disagree": 0}, "on_each_pair's_order": {"agree": 1, "disagree": 0}}, "all methods": {"on_each_member's_sign": {"agree": 0, "disagree": 1, "too_close_to_tell": 1}, "on_each_pair's_order": {"agree": 0, "disagree": 1}}, "HSE06-D3(BJ) against r²SCAN+rVV10": {"on_each_member's_sign": {"agree": 2, "disagree": 0}, "on_each_pair's_order": {"agree": 1, "disagree": 0}, "mean_difference": -0.04, "mean_absolute_difference_as_percent_of_the_mean_size": 18.2, "mean_absolute_difference_in_changes_between_members_as_percent_of_their_mean_size": 16.7}, "rev-vdW-DF2 against r²SCAN+rVV10": {"on_each_member's_sign": {"agree": 2, "disagree": 0}, "on_each_pair's_order": {"agree": 1, "disagree": 0}, "mean_difference": -0.015, "mean_absolute_difference_as_percent_of_the_mean_size": 6.8, "mean_absolute_difference_in_changes_between_members_as_percent_of_their_mean_size": 8.3}, "ωB97M-V against r²SCAN+rVV10": {"on_each_member's_sign": {"agree": 2, "disagree": 0}, "on_each_pair's_order": {"agree": 1, "disagree": 0}, "mean_difference": 0.02, "mean_absolute_difference_as_percent_of_the_mean_size": 9.1, "mean_absolute_difference_in_changes_between_members_as_percent_of_their_mean_size": 33.3}, "RPBE against r²SCAN+rVV10": {"on_each_member's_sign": {"agree": 0, "disagree": 1, "too_close_to_tell": 1}, "on_each_pair's_order": {"agree": 0, "disagree": 1}, "mean_difference": 0.295, "mean_absolute_difference_as_percent_of_the_mean_size": 134.1, "mean_absolute_difference_in_changes_between_members_as_percent_of_their_mean_size": 208.3}}}, {"quantity": "the reaction energy, in eV", "methods_and_checks": ["Plane-wave PAW DFT on slabs in the DFT code, with no zero-point terms. A learned potential proposed the structures, r²SCAN+rVV10 converged them, and any other method is a single point on those. Where 17 saddles from the same search were set against experiments, mostly for small molecules on silicon and metals, r²SCAN+rVV10's energy from the gas was off by 0.38 eV on average (70% of their mean size), and too low in 16. Against seven measured activation energies of eliminations from silanes, halodisilanes and germanes in the gas, r²SCAN+rVV10 with zero-point terms was off by 0.18 eV on average (8%), and missed our mark on the changes between like reactions (0.28 eV off, or about 100% of their mean size). On those molecules ωB97M-V (7%) and CCSD(T) (5%) met our marks. The highest step of one atom's removal didn't predict the measured activation energies of eight whole etches of Si and SiO₂, and missed our mark. Three of those, all by halogens or their atoms, had a stage for which no path to a stable product was found, and the other five were off by 0.8 eV on average (about 80%). RPBE has no dispersion term, so can put a state that dispersion binds, as it does a large adsorbed molecule, far too high. The methods' agreement is therefore also counted without it."], "members": [{"member": "Cl₂", "note": "Its own record lists a doubt. A search for the etchant's first reaction there has a record of its own. It's to the lowest product found. The first search's product gives -2.18 eV in r²SCAN+rVV10.", "r²SCAN+rVV10": -2.53, "HSE06-D3(BJ)": -2.45, "rev-vdW-DF2": -2.31, "RPBE": -1.46, "ωB97M-V": -2.68}, {"member": "HCl", "note": "Its own record lists a doubt. It's to the lowest product found.", "r²SCAN+rVV10": -0.6, "HSE06-D3(BJ)": -0.49, "rev-vdW-DF2": -0.53, "RPBE": -0.16, "ωB97M-V": -0.67}], "agreement": {"margin": 0.03, "all methods but RPBE": {"on_each_member's_sign": {"agree": 2, "disagree": 0}, "on_each_pair's_order": {"agree": 1, "disagree": 0}}, "all methods": {"on_each_member's_sign": {"agree": 2, "disagree": 0}, "on_each_pair's_order": {"agree": 1, "disagree": 0}}, "HSE06-D3(BJ) against r²SCAN+rVV10": {"on_each_member's_sign": {"agree": 2, "disagree": 0}, "on_each_pair's_order": {"agree": 1, "disagree": 0}, "mean_difference": 0.095, "mean_absolute_difference_as_percent_of_the_mean_size": 6.1, "mean_absolute_difference_in_changes_between_members_as_percent_of_their_mean_size": 1.6}, "rev-vdW-DF2 against r²SCAN+rVV10": {"on_each_member's_sign": {"agree": 2, "disagree": 0}, "on_each_pair's_order": {"agree": 1, "disagree": 0}, "mean_difference": 0.145, "mean_absolute_difference_as_percent_of_the_mean_size": 9.3, "mean_absolute_difference_in_changes_between_members_as_percent_of_their_mean_size": 7.8}, "ωB97M-V against r²SCAN+rVV10": {"on_each_member's_sign": {"agree": 2, "disagree": 0}, "on_each_pair's_order": {"agree": 1, "disagree": 0}, "mean_difference": -0.11, "mean_absolute_difference_as_percent_of_the_mean_size": 7.0, "mean_absolute_difference_in_changes_between_members_as_percent_of_their_mean_size": 4.1}, "RPBE against r²SCAN+rVV10": {"on_each_member's_sign": {"agree": 2, "disagree": 0}, "on_each_pair's_order": {"agree": 1, "disagree": 0}, "mean_difference": 0.755, "mean_absolute_difference_as_percent_of_the_mean_size": 48.2, "mean_absolute_difference_in_changes_between_members_as_percent_of_their_mean_size": 32.6}}}]}